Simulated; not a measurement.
{"formula": "V6CrPt", "space_group": "Amm2", "property": "Bader charges", "method": {"name": "r²SCAN, with Bader's analysis of the density", "program": "our DFT code", "known_error": "In our tests on over 100 crystals, our DFT code's and VASP's mean charges of an element differed by 0.01 e in the median, and by about 0.3 e at most, in perchlorates, where our DFT code's match a calculation with all the electrons."}, "notes": ["Sites are numbered by element in the order of the structure's list, and are given only where an element's atoms differ by 0.05 e or more.", "A Bader charge is not an oxidation state: in a salt it's usually smaller, and in an alloy it also counts how the atoms share the space.", "Our own script averages the atoms' charges, and gives any maximum of the density on a bond between two like atoms of a non-metal or metalloid to those atoms.", "Electrons between the atoms, as in an electride, count as an atom's unless the density has a maximum there.", "The values leave out spin–orbit coupling.", "The remaining notes are on the crystal's structure and ground state.", "r²SCAN puts the magnetic metals Cr, Fe and Co too low in energy beside many of their compounds, so one that has been made can seem unstable, most of all where that element is among its competing phases.", "r²SCAN can give a metal moments that are too large, or that the real one lacks, and can choose the wrong order."], "structure": {"cell": {"a": 3.001, "b": 8.426, "c": 8.381}, "sites": [["V", "2a", 0, 0, 0], ["V", "2b", 0.5, 0, 0.2435], ["V", "4d", 0, 0.2436, 0.2425], ["V", "4e", 0.5, 0.2471, 0.4926], ["Cr", "2a", 0, 0, 0.4825], ["Pt", "2b", 0.5, 0, 0.7444]], "relaxed_in": "r²SCAN", "starting_structure": "a calculated one from the Alexandria database"}, "values": {"mean_charges_e": {"V": 0.31, "Cr": -0.15, "Pt": -1.74}, "charges_of_unlike_sites_e": {"V1": 0.33, "V2": 0.13, "V3": 0.38, "V4": 0.34}, "mean_basin_volumes_Å3": {"V": 12.0, "Cr": 13.1, "Pt": 20.7}}, "ground_state": {"method": "r²SCAN", "program": "our DFT code", "energy_above_hull_meV_per_atom": 82, "magnetic_order": "ferrimagnetic", "kind_of_order_is_decided_in_this_method": false}, "run_times": {"this_property": ["Our DFT code, r²SCAN single point with Bader charges (8 atoms, 800 k-points, spin-polarised): 59 s on 16 vCPUs (AMD EPYC)."]}}